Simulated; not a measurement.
{"formula": "NbVAl2", "space_group": "P4/mmm", "property": "plasma frequency and Fermi velocity", "method": {"name": "r²SCAN", "program": "The DFT code and BoltzTraP2 26.3.1", "known_error": "In our tests on 28 metals, its plasma frequencies missed the measured ones by 13% in the median and were mostly too high, most of all in the magnets Fe and FeSn, at 1.7 and 2.6 times the measured."}, "notes": ["BoltzTraP2 interpolated the bands from 392 irreducible k-points. The sums over the Fermi surface are at 300 K, without spin–orbit coupling. The plasma frequency is Drude's, unscreened. All electrons are taken to have one mean free path λ, which isn't calculated. Correlations that make electrons heavier are left out.", "These are the figures of the magnetic order that is given, and can change much with that order.", "The remaining notes are on the crystal's structure and ground state.", "r²SCAN can give a metal moments that are too large, or that the real one lacks, and can choose the wrong order."], "structure": {"cell": {"a": 3.894, "c": 4.108}, "sites": [["Nb", "1a", 0, 0, 0], ["V", "1c", 0.5, 0.5, 0], ["Al", "2e", 0, 0.5, 0.5]], "relaxed_in": "r²SCAN", "starting_structure": "a calculated one from the Alexandria database"}, "values": {"plasma_frequency_eV": 3.98, "rms_fermi_velocity_1e5_m_per_s": 5.22, "resistivity_times_mean_free_path_1e-16_ohm_m2": 17.5, "lowest_plasma_frequency_eV": 2.8, "highest_plasma_frequency_eV": 5.64, "resistivity_times_mean_free_path_along_best_axis_1e-16_ohm_m2": 9.09, "resistivity_times_mean_free_path_along_worst_axis_1e-16_ohm_m2": 32.6}, "ground_state": {"method": "r²SCAN", "program": "dft", "energy_above_hull_meV_per_atom": 76, "magnetic_order": "antiferromagnetic"}, "notes_on_the_results": {"notes": ["The plasma frequency is 2.80 eV in the ab plane and 5.64 along c, with a root mean square of 3.98. On their own k-mesh, these sums have 0.35 states per eV and atom at the Fermi level.", "The resistivity times λ is 32.6 × 10⁻¹⁶ Ω m² in the ab plane and 9.09 along c, with a harmonic mean of 17.5."]}, "run_times": {"this_property": ["r²SCAN single point with band energies, 5 runs (8 atoms, 686 k-points, spin-polarised): from 9 s (bands at 70 k-points) to 15 s (bands at 392 k-points) on 16 vCPUs (AMD EPYC), summing to 59 s.", "BoltzTraP2, band interpolation and Boltzmann transport, 3 runs (8 atoms, 14 bands): from 7 s (70 irreducible k-points) to 10 s (392 irreducible k-points) on 4 vCPUs (AMD EPYC), summing to 24 s.", "Together these used 17 vCPU-minutes."]}}